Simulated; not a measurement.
{"formula": "Y6Ge2BiTe3", "space_group": "C2/m", "property": "plasma frequency and Fermi velocity", "method": {"name": "r²SCAN+rVV10", "program": "The DFT code and BoltzTraP2 26.3.1", "known_error": "In our tests on 28 metals, its plasma frequencies missed the measured ones by 13% in the median and were mostly too high, most of all in the magnets Fe and FeSn, at 1.7 and 2.6 times the measured."}, "notes": ["BoltzTraP2 interpolated the bands from 457 irreducible k-points. The sums over the Fermi surface are at 300 K, without spin–orbit coupling. The plasma frequency is Drude's, unscreened. All electrons are taken to have one mean free path λ, which isn't calculated. Correlations that make electrons heavier are left out."], "values": {"plasma_frequency_eV": 2.85, "rms_fermi_velocity_1e5_m_per_s": 6.54, "resistivity_times_mean_free_path_1e-16_ohm_m2": 40.4, "lowest_plasma_frequency_eV": 2.55, "highest_plasma_frequency_eV": 3.12, "resistivity_times_mean_free_path_along_best_axis_1e-16_ohm_m2": 34.6, "resistivity_times_mean_free_path_along_worst_axis_1e-16_ohm_m2": 49.9}, "structure": {"cell": {"a": 18.842, "b": 4.284, "c": 8.674, "beta": 103.64}, "sites": [["Y", "4i", 0.1692, 0, 0.1112], ["Y", "4i", 0.1745, 0, 0.5676], ["Y", "4i", 0.4879, 0, 0.7454], ["Ge", "4i", 0.3319, 0, 0.6642], ["Bi", "2a", 0, 0, 0], ["Te", "2c", 0, 0, 0.5], ["Te", "4i", 0.3373, 0, 0.166]], "relaxed_in": "r²SCAN+rVV10", "starting_structure": "a calculated one from the Alexandria database"}, "ground_state": {"method": "r²SCAN+rVV10", "program": "dft", "energy_above_hull_meV_per_atom": 2, "magnetic_order": "none"}, "notes_on_the_results": {"notes": ["The plasma frequency is 3.12 eV along b, 2.87 at 12° from the normal to the ab plane and 2.55 at 12° from a, with a root mean square of 2.85. On their own k-mesh, these sums have 0.21 states per eV and atom at the Fermi level.", "The resistivity times λ is 34.6 × 10⁻¹⁶ Ω m² along b, 39.4 at 14° from the normal to the ab plane and 49.9 at 14° from a, with a harmonic mean of 40.4."]}, "run_times": {"this_property": ["r²SCAN+rVV10 single point with band energies, 5 runs (12 atoms, 135 k-points): from 16 s (bands at 168 k-points) to 29 s (bands at 320 k-points) on 16 vCPUs (AMD EPYC), summing to 1.9 min.", "BoltzTraP2, band interpolation and Boltzmann transport, 3 runs (12 atoms): from 3 s (4 bands, 69 irreducible k-points) to 4 s (4 bands, 457 irreducible k-points) on 4 vCPUs (AMD EPYC), summing to 11 s.", "Together these used 32 vCPU-minutes."]}}